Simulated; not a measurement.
{"formula": "GdCoSi3", "space_group": "I4mm", "property": "surface energy and work function", "of": {"face": "(1 0 1)", "terminations": ["Si, with Si at 0.62 Å and Co at 1.49 Å beneath it as cut", "Gd, with Si at 0.90 Å beneath it as cut"]}, "method": {"name": "r²SCAN on a slab", "program": "dft", "known_error": "In our r²SCAN tests on four faces of Fe and Ni, work functions were 0.25 to 1.0 eV too low, and Fe's mean surface energy matched measurement; other magnets' are untested."}, "notes": ["The slab was started in the crystal's magnetic order, and no other was tried at the face.", "The surface stress is rough: in our test on one face of a metal, it went from 0.8 to 1.9 N/m with the mesh and the thickness.", "The moments are sizes, for each element's outermost atoms, however deep those lie. Each is within a sphere whose radius is about 0.4 of its atom's shortest bond, so a change in that bond at the face changes the value by that alone.", "The cut breaks 28.6 Gd–Si (2.95 to 3.18 Å), 9.5 Gd–Co (3.23 Å), 4.8 Co–Si (2.24 Å) and 4.8 Si–Si (2.57 Å) bonds per nm², for the two new faces together.", "The slab's two sides differ, so its energy and stress are their means, and any pair of numbers is in the order of the terminations.", "The slab is bare and stoichiometric. A learned potential (PET-OMat, with Tb for Gd) chose its cut and starting positions, from which r²SCAN relaxed it, with its middle held. A reconstruction may have been missed, and no other thickness was tried.", "The remaining notes are on the crystal's structure and ground state.", "r²SCAN can choose the wrong magnetic order in a metal."], "values": {"mean_surface_energy_J_per_m2": 1.55, "work_function_eV": [4.77, 2.49], "mean_tensile_surface_stress_averaged_over_directions_N_per_m": 1.7, "outer_atoms_move_out_from_slab_middle_A": [{"Si": -0.13}, {"Gd": -0.22}], "moment_within_spheres_of_topmost_atoms_μB": [{"Gd": 7.04}, {"Gd": 7.06}], "their_moment_within_spheres_in_the_crystal_μB": [{"Gd": 7.02}, {"Gd": 7.02}]}, "structure": {"cell": {"a": 4.053, "c": 9.51}, "sites": [["Gd", "2a", 0, 0, 0], ["Co", "2a", 0, 0, 0.3428], ["Si", "2a", 0, 0, 0.5749], ["Si", "4b", 0, 0.5, 0.2419]], "relaxed_in": "r²SCAN", "starting_structure": "a calculated one from the Materials Project", "slab": {"atoms": 30, "thickness_A": 11.2, "surface_cell": {"a": 4.05, "b": 10.34, "gamma": 90.0}}}, "ground_state": {"method": "r²SCAN", "program": "dft", "energy_above_hull_meV_per_atom": 0, "magnetic_order": "antiferromagnetic"}, "notes_on_the_results": {"notes": ["Another cut of this face gives 1.54 J/m², as the mean of its two sides."]}, "run_times": {"this_property": ["The learned potential PET-OMat, first guess at the structure, which DFT may not use (10 atoms): 10 s on 4 vCPUs (AMD EPYC).", "The learned potential PET-OMat, screening and relaxations of candidate slabs, 3 runs (at most 96 atoms): from 37 s (1 face) to 3.3 min (12 faces) on 16 vCPUs (AMD EPYC), summing to 5.0 min.", "r²SCAN relaxation in a fixed cell, 4 runs (spin-polarised, cell with vacuum): from 54 s (30 atoms, 36 k-points, 5 steps) to 6.2 min (60 atoms, 20 k-points, 5 steps) on 16 vCPUs (AMD EPYC), summing to 10 min.", "r²SCAN single point, 8 runs (spin-polarised): from 15 s (10 atoms, 1,372 k-points) to 5.6 min (60 atoms, 42 k-points, cell with vacuum) on 16 vCPUs (AMD EPYC), summing to 12 min.", "Together these used 7.4 vCPU-hours.", "These runs were for 4 cuts of its faces together."]}}